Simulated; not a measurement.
{"formula": "LaAgTeS", "space_group": "R-3m", "property": "surface energy and band edges", "of": {"face": "(1 0 -1 4)", "termination": "AgS, with LaTe at 0.84 Å beneath it as cut"}, "method": {"name": "r²SCAN+rVV10 on a slab, with HSE06 for the band edges that are marked so", "program": "dft", "known_error": "In our tests on ten faces, ionisation energies were on average 0.4 eV off in HSE06 and 0.8 in r²SCAN, and up to 1.1 and 1.7 too low (MgO), and seven faces' affinities 0.3 and 0.4 eV off on average, and up to 0.9 and 1.2; the surface energy is untested."}, "notes": ["The cut breaks 3.3 Ag–Te (2.89 Å), 3.3 La–S (2.82 Å) and 3.3 La–Te (3.40 Å) bonds per nm², besides 1.7 Ag–Ag (3.27 Å) contacts, for the two new faces together.", "The slab is bare and stoichiometric. A learned potential (PET-OMat) chose its cut and starting positions, from which r²SCAN+rVV10 relaxed it, with its middle held. A reconstruction may have been missed.", "The remaining notes are on the crystal's structure and ground state.", "r²SCAN+rVV10 puts Cu's and Ag's filled d levels too high, so such a compound's gap is typically 0.6 to 1.1 eV too narrow, and can close.", "With spin–orbit coupling a gap in r²SCAN+rVV10 is usually too narrow, so it needn't be nearer the real one than the gap without."], "caution": "Some of these results are doubtful; see the notes after them.", "structure": {"cell": {"a": 4.676, "c": 35.118}, "sites": [["Ag", "6c", 0, 0, 0.1928], ["La", "6c", 0, 0, 0.3861], ["Te", "6c", 0, 0, 0.1115], ["S", "6c", 0, 0, 0.3034]], "relaxed_in": "r²SCAN+rVV10", "starting_structure": "a calculated one from the Alexandria database", "slab": {"atoms": 40, "thickness_A": 18.4, "surface_cell": {"a": 4.68, "b": 12.89, "gamma": 90.0}}}, "values": {"surface_energy_J_per_m2": 0.46, "ionisation_energy_eV": 5.1, "electron_affinity_eV": 3.19, "ionisation_energy_hse06_eV": 5.3, "electron_affinity_hse06_eV": 2.88, "gap_at_face_eV": 1.91, "tensile_surface_stress_averaged_over_directions_N_per_m": 1.0, "outer_atoms_move_out_from_slab_middle_A": {"Ag": -1.18, "S": 0.12}}, "ground_state": {"method": "r²SCAN+rVV10", "program": "dft", "energy_above_hull_meV_per_atom": 14, "magnetic_order": "none"}, "notes_on_the_results": {"notes": ["Relaxing moves Ag atoms by up to 1.2 Å, so the values are of a face that has rearranged, and may no longer end as it was cut.", "The surface stress isn't converged with thickness: a thinner slab gives 0.6 N/m.", "The values leave out spin–orbit coupling, which takes the crystal's gap from 1.91 to 1.71 eV, and can move both band edges."]}, "run_times": {"this_property": ["The learned potential PET-OMat, first guess at the structure, which DFT may not use (8 atoms): 12 s on 4 vCPUs (AMD EPYC).", "The learned potential PET-OMat, screening and relaxations of candidate slabs, 3 runs (at most 128 atoms): from 54 s (1 face) to 2.9 min (13 faces) on 16 vCPUs (AMD EPYC), summing to 4.7 min.", "r²SCAN+rVV10 relaxation in a fixed cell (8 atoms, 16 k-points, cell with vacuum, 5 steps): 38 s on 4 vCPUs (Intel Xeon).", "r²SCAN+rVV10 relaxation in a fixed cell, 7 runs (cell with vacuum): from 13 s (16 atoms, 16 k-points, 5 steps) to 93 s (48 atoms, 8 k-points, 8 steps) on 16 vCPUs (AMD EPYC), summing to 6.3 min.", "r²SCAN+rVV10 single point, 9 runs: from 4 s (8 atoms, 9 k-points, cell with vacuum) to 44 s (8 atoms, 80 k-points) on 4 vCPUs, summing to 2.8 min.", "r²SCAN+rVV10 single point, 6 runs (10 k-points, cell with vacuum): from 15 s (24 atoms) to 41 s (48 atoms) on 16 vCPUs (AMD EPYC), summing to 2.7 min.", "r²SCAN+rVV10 single point with band energies, 4 runs (cell with vacuum): from 10 s (16 atoms, 25 k-points, bands at 12 k-points) to 99 s (48 atoms, 10 k-points, bands at 18 k-points) on 16 vCPUs (AMD EPYC), summing to 4.2 min.", "r²SCAN+rVV10 single point with band energies (8 atoms, 49 k-points, bands at 1 k-point): 18 s on 4 vCPUs (Intel Xeon).", "HSE06 single point with band energies (8 atoms, 49 k-points, bands at 2 k-points): 24 s on 16 vCPUs (AMD EPYC).", "HSE06 single point, 4 runs (cell with vacuum): from 13 s (8 atoms, 9 k-points) to 58 s (32 atoms, 3 k-points) on 16 vCPUs (AMD EPYC), summing to 2.7 min.", "Together these used 5.9 vCPU-hours.", "These runs were for 4 cuts of its faces together."]}}